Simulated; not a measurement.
{"material": "amorphous Al₀.₆Y₀.₄O₁.₂₉N₀.₁₄ on GaN", "family": "amorphous insulators on GaN and silicon carbide", "design": {"channel": "GaN", "host": "Al", "guest": "Y", "share": 0.4, "nitrogen": 0.1}, "what": "one periodic stack of amorphous Al₀.₆Y₀.₄O₁.₂₉N₀.₁₄ and GaN(0001), with two interfaces", "formula": "Al30Ga120Y20H18N128O72", "method": "Quenched from the melt with the learned potential PET-MAD, and partly relaxed in r²SCAN with the channel's inner planes held. The barriers use this stack's line-up, HSE06 edges for the channel, and dielectric-dependent PBE0 edges for the vibrating glass. The channel is two mirrored halves, whose backs are capped with hydrogen and face each other across a gap.", "check_against_measurements": {"summary": "Barriers for holes were compared with 18 photoemission values from three groups, mostly of simple oxides on GaN. A change of insulator within one group's values was 0.63 eV off, against 1.03 eV for predicting no change, but among the metal oxides alone it was hardly better than predicting no change. Barriers for electrons failed the same check (1.6 eV off, no better than no change), and oxynitrides, the interface's own dipole and the other properties are unchecked.", "properties": {"barrier for holes": {"bar": "missed, with an error in a change of 0.63 eV, where 0.5 was allowed and predicting no change gives 1.03", "least_change_taken_as_resolved": "0.65 eV"}}, "failed": {"barrier for electrons": "an error in a change of 1.63 eV, against a bar of 0.50 and 1.60 for predicting no change"}}, "known_limit": "Against 12 measured cases on GaN and SiC, ten of this method's conduction edges were within about 0.8 eV, as often high as low. MgO's was about 3 eV too low, and that of an oxide of Al and Ti 1.5 eV too high. So a change in the barrier for electrons between insulators was no better than predicting none.", "caveats": ["By our own rule, a cell is partly crystallised if its cations' strongest Bragg peak is over half a perfect crystal's. Glassy ones have 0.15 to 0.4 of it, and some lie between.", "The hybrid's gaps of these glasses can miss those of real films by about 2 eV either way. Silica's is 9.9 eV against a measured 8.9 (Afanas'ev and Stesmans, 2000), and MgO's barriers on GaN are 2.3 eV for holes and 0.1 for electrons, against a measured 1.2 and 2.8 (Supardan and colleagues, 2019)."], "against_photoemission": "This very pair wasn't compared. In the check's Al₂O₃ on GaN, the insulator's conduction edge over the channel's valence edge is 0.13 eV above the median of 3 series of measurements (whose values span 0.8 eV), and the barrier for holes is within 0.1 eV of the median of 2 series of measurements (whose values span 0.8 eV). In the check's Al₀.₆₄Ti₀.₃₆O₁.₆₈ on GaN, the insulator's conduction edge over the channel's valence edge is 1.55 eV above one group's measured value, and the barrier for holes is 0.66 eV above one group's measured value. Nitrogen moves the valence edge, and this design may miss by another amount.", "quench_ps": 13.8, "partly_crystallised": false, "strongest_bragg_peak_of_the_cations": 0.201, "barriers_ev": {"electrons": 2.591, "holes": -0.025}, "r2scan_gap_at_one_k_point_ev": 1.313, "largest_force_left_ev_angstrom": 1.127, "structure_from_learned_potential": {"lattice_angstrom": [[9.567, 5.524, 0.0], [-9.567, 5.524, 0.0], [0.0, 0.0, 47.328]], "sites_fractional": [["Ga", 0.0092, 0.5054, 0.5879], ["Ga", 0.1737, 0.842, 0.5946], ["Ga", 0.0035, 0.9997, 0.5908], ["Ga", 0.1688, 0.3287, 0.5933], ["Ga", 0.3479, 0.6754, 0.5919], ["Ga", 0.3408, 0.1689, 0.5928], ["Ga", 0.4986, 0.5001, 0.5926], ["Ga", 0.6707, 0.8371, 0.5851], ["Ga", 0.5088, 0.0131, 0.5957], ["Ga", 0.6689, 0.3396, 0.594], ["Ga", 0.8369, 0.6696, 0.5903], ["Ga", 0.8362, 0.175, 0.5962], ["N", 0.1761, 0.6737, 0.5801], ["N", 0.3403, 0.0028, 0.5795], ["N", 0.1716, 0.1674, 0.5784], ["N", 0.3325, 0.5008, 0.5798], ["N", 0.5081, 0.8459, 0.5783], ["N", 0.5032, 0.3372, 0.5789], ["N", 0.6661, 0.6675, 0.5779], ["N", 0.8376, 0.0074, 0.5799], ["N", 0.6734, 0.1758, 0.5801], ["N", 0.8399, 0.5023, 0.579], ["N", 0.0054, 0.8335, 0.5785], ["N", 0.0055, 0.3358, 0.5802], ["Ga", 0.1687, 0.6691, 0.5377], ["Ga", 0.3347, 0.0006, 0.5384], ["Ga", 0.1685, 0.1673, 0.5376], ["Ga", 0.3329, 0.4995, 0.5381], ["Ga", 0.4996, 0.8359, 0.5369], ["Ga", 0.5001, 0.333, 0.5379], ["Ga", 0.6659, 0.6651, 0.5365], ["Ga", 0.8356, 0.0032, 0.5374], ["Ga", 0.6671, 0.1675, 0.5389], ["Ga", 0.8327, 0.4989, 0.5372], ["Ga", 0.0018, 0.8336, 0.5375], ["Ga", 0.0005, 0.3322, 0.5379], ["N", 0.0, 0.5, 0.5244], ["N", 0.1667, 0.8333, 0.5244], ["N", 0.0, 0.0, 0.5244], ["N", 0.1667, 0.3333, 0.5244], ["N", 0.3333, 0.6667, 0.5244], ["N", 0.3333, 0.1667, 0.5244], ["N", 0.5, 0.5, 0.5244], ["N", 0.6667, 0.8333, 0.5244], ["N", 0.5, 0.0, 0.5244], ["N", 0.6667, 0.3333, 0.5244], ["N", 0.8333, 0.6667, 0.5244], ["N", 0.8333, 0.1667, 0.5244], ["Ga", 0.0, 0.5, 0.4831], ["Ga", 0.1667, 0.8333, 0.4831], ["Ga", 0.0, 0.0, 0.4831], ["Ga", 0.1667, 0.3333, 0.4831], ["Ga", 0.3333, 0.6667, 0.4831], ["Ga", 0.3333, 0.1667, 0.4831], ["Ga", 0.5, 0.5, 0.4831], ["Ga", 0.6667, 0.8333, 0.4831], ["Ga", 0.5, 0.0, 0.4831], ["Ga", 0.6667, 0.3333, 0.4831], ["Ga", 0.8333, 0.6667, 0.4831], ["Ga", 0.8333, 0.1667, 0.4831], ["N", 0.1667, 0.6667, 0.4696], ["N", 0.3333, 1.0, 0.4696], ["N", 0.1667, 0.1667, 0.4696], ["N", 0.3333, 0.5, 0.4696], ["N", 0.5, 0.8333, 0.4696], ["N", 0.5, 0.3333, 0.4696], ["N", 0.6667, 0.6667, 0.4696], ["N", 0.8333, 1.0, 0.4696], ["N", 0.6667, 0.1667, 0.4696], ["N", 0.8333, 0.5, 0.4696], ["N", 0.0, 0.8333, 0.4696], ["N", 1.0, 0.3333, 0.4696], ["Ga", 0.1667, 0.6667, 0.4282], ["Ga", 0.3333, 1.0, 0.4282], ["Ga", 0.1667, 0.1667, 0.4282], ["Ga", 0.3333, 0.5, 0.4282], ["Ga", 0.5, 0.8333, 0.4282], ["Ga", 0.5, 0.3333, 0.4282], ["Ga", 0.6667, 0.6667, 0.4282], ["Ga", 0.8333, 1.0, 0.4282], ["Ga", 0.6667, 0.1667, 0.4282], ["Ga", 0.8333, 0.5, 0.4282], ["Ga", 0.0, 0.8333, 0.4282], ["Ga", 1.0, 0.3333, 0.4282], ["N", 0.0, 0.5, 0.4147], ["N", 0.1667, 0.8333, 0.4147], ["N", 0.0, 0.0, 0.4147], ["N", 0.1667, 0.3333, 0.4147], ["N", 0.3333, 0.6667, 0.4147], ["N", 0.3333, 0.1667, 0.4147], ["N", 0.5, 0.5, 0.4147], ["N", 0.6667, 0.8333, 0.4147], ["N", 0.5, 0.0, 0.4147], ["N", 0.6667, 0.3333, 0.4147], ["N", 0.8333, 0.6667, 0.4147], ["N", 0.8333, 0.1667, 0.4147], ["Ga", 0.0, 0.5, 0.3733], ["Ga", 0.1667, 0.8333, 0.3733], ["Ga", 0.0, 0.0, 0.3733], ["Ga", 0.1667, 0.3333, 0.3733], ["Ga", 0.3333, 0.6667, 0.3733], ["Ga", 0.3333, 0.1667, 0.3733], ["Ga", 0.5, 0.5, 0.3733], ["Ga", 0.6667, 0.8333, 0.3733], ["Ga", 0.5, 0.0, 0.3733], ["Ga", 0.6667, 0.3333, 0.3733], ["Ga", 0.8333, 0.6667, 0.3733], ["Ga", 0.8333, 0.1667, 0.3733], ["N", 0.1667, 0.6667, 0.3598], ["N", 0.3333, 1.0, 0.3598], ["N", 0.1667, 0.1667, 0.3598], ["N", 0.3333, 0.5, 0.3598], ["N", 0.5, 0.8333, 0.3598], ["N", 0.5, 0.3333, 0.3598], ["N", 0.6667, 0.6667, 0.3598], ["N", 0.8333, 1.0, 0.3598], ["N", 0.6667, 0.1667, 0.3598], ["N", 0.8333, 0.5, 0.3598], ["N", 0.0, 0.8333, 0.3598], ["N", 1.0, 0.3333, 0.3598], ["H", 0.3333, 1.0, 0.3382], ["H", 0.1667, 0.1667, 0.3382], ["H", 0.3333, 0.5, 0.3382], ["H", 0.5, 0.8333, 0.3382], ["H", 0.6667, 0.6667, 0.3382], ["H", 0.6667, 0.1667, 0.3382], ["H", 0.8333, 0.5, 0.3382], ["H", 0.0, 0.8333, 0.3382], ["H", 1.0, 0.3333, 0.3382], ["Ga", 0.9939, 0.5036, 0.0012], ["Ga", 0.1619, 0.8359, 0.9996], ["Ga", 0.9989, 0.0004, 0.9975], ["Ga", 0.1631, 0.3386, 0.0005], ["Ga", 0.3334, 0.674, 0.0011], ["Ga", 0.3367, 0.1705, 0.0002], ["Ga", 0.4943, 0.5, 0.0001], ["Ga", 0.6639, 0.8336, 0.0001], ["Ga", 0.5005, 0.0024, 0.0018], ["Ga", 0.6616, 0.3347, 0.0002], ["Ga", 0.827, 0.6663, 0.0013], ["Ga", 0.832, 0.1705, 0.0006], ["N", 0.1641, 0.6699, 0.0128], ["N", 0.3314, 0.999, 0.0135], ["N", 0.1638, 0.1695, 0.0117], ["N", 0.3299, 0.5033, 0.0134], ["N", 0.5004, 0.8359, 0.0145], ["N", 0.4968, 0.3377, 0.0142], ["N", 0.6601, 0.6666, 0.0139], ["N", 0.8331, 0.0018, 0.0116], ["N", 0.6659, 0.1685, 0.0145], ["N", 0.8292, 0.5021, 0.0149], ["N", 0.9956, 0.8355, 0.0137], ["N", 0.9973, 0.3365, 0.0139], ["Ga", 0.1663, 0.6674, 0.0548], ["Ga", 0.333, 0.9996, 0.0549], ["Ga", 0.166, 0.1665, 0.0541], ["Ga", 0.3334, 0.5003, 0.055], ["Ga", 0.5005, 0.8338, 0.0554], ["Ga", 0.5, 0.334, 0.0551], ["Ga", 0.6658, 0.6664, 0.0551], ["Ga", 0.8339, 0.0001, 0.0542], ["Ga", 0.6669, 0.1673, 0.0553], ["Ga", 0.8326, 0.5, 0.0554], ["Ga", 0.9995, 0.8338, 0.0548], ["Ga", 0.9997, 0.3337, 0.0552], ["N", 0.0, 0.5, 0.0684], ["N", 0.1667, 0.8333, 0.0684], ["N", 0.0, 0.0, 0.0684], ["N", 0.1667, 0.3333, 0.0684], ["N", 0.3333, 0.6667, 0.0684], ["N", 0.3333, 0.1667, 0.0684], ["N", 0.5, 0.5, 0.0684], ["N", 0.6667, 0.8333, 0.0684], ["N", 0.5, 0.0, 0.0684], ["N", 0.6667, 0.3333, 0.0684], ["N", 0.8333, 0.6667, 0.0684], ["N", 0.8333, 0.1667, 0.0684], ["Ga", 0.0, 0.5, 0.1098], ["Ga", 0.1667, 0.8333, 0.1098], ["Ga", 0.0, 0.0, 0.1098], ["Ga", 0.1667, 0.3333, 0.1098], ["Ga", 0.3333, 0.6667, 0.1098], ["Ga", 0.3333, 0.1667, 0.1098], ["Ga", 0.5, 0.5, 0.1098], ["Ga", 0.6667, 0.8333, 0.1098], ["Ga", 0.5, 0.0, 0.1098], ["Ga", 0.6667, 0.3333, 0.1098], ["Ga", 0.8333, 0.6667, 0.1098], ["Ga", 0.8333, 0.1667, 0.1098], ["N", 0.1667, 0.6667, 0.1233], ["N", 0.3333, 1.0, 0.1233], ["N", 0.1667, 0.1667, 0.1233], ["N", 0.3333, 0.5, 0.1233], ["N", 0.5, 0.8333, 0.1233], ["N", 0.5, 0.3333, 0.1233], ["N", 0.6667, 0.6667, 0.1233], ["N", 0.8333, 1.0, 0.1233], ["N", 0.6667, 0.1667, 0.1233], ["N", 0.8333, 0.5, 0.1233], ["N", 0.0, 0.8333, 0.1233], ["N", 1.0, 0.3333, 0.1233], ["Ga", 0.1667, 0.6667, 0.1646], ["Ga", 0.3333, 1.0, 0.1646], ["Ga", 0.1667, 0.1667, 0.1646], ["Ga", 0.3333, 0.5, 0.1646], ["Ga", 0.5, 0.8333, 0.1646], ["Ga", 0.5, 0.3333, 0.1646], ["Ga", 0.6667, 0.6667, 0.1646], ["Ga", 0.8333, 1.0, 0.1646], ["Ga", 0.6667, 0.1667, 0.1646], ["Ga", 0.8333, 0.5, 0.1646], ["Ga", 0.0, 0.8333, 0.1646], ["Ga", 1.0, 0.3333, 0.1646], ["N", 0.0, 0.5, 0.1782], ["N", 0.1667, 0.8333, 0.1782], ["N", 0.0, 0.0, 0.1782], ["N", 0.1667, 0.3333, 0.1782], ["N", 0.3333, 0.6667, 0.1782], ["N", 0.3333, 0.1667, 0.1782], ["N", 0.5, 0.5, 0.1782], ["N", 0.6667, 0.8333, 0.1782], ["N", 0.5, 0.0, 0.1782], ["N", 0.6667, 0.3333, 0.1782], ["N", 0.8333, 0.6667, 0.1782], ["N", 0.8333, 0.1667, 0.1782], ["Ga", 0.0, 0.5, 0.2195], ["Ga", 0.1667, 0.8333, 0.2195], ["Ga", 0.0, 0.0, 0.2195], ["Ga", 0.1667, 0.3333, 0.2195], ["Ga", 0.3333, 0.6667, 0.2195], ["Ga", 0.3333, 0.1667, 0.2195], ["Ga", 0.5, 0.5, 0.2195], ["Ga", 0.6667, 0.8333, 0.2195], ["Ga", 0.5, 0.0, 0.2195], ["Ga", 0.6667, 0.3333, 0.2195], ["Ga", 0.8333, 0.6667, 0.2195], ["Ga", 0.8333, 0.1667, 0.2195], ["N", 0.1667, 0.6667, 0.233], ["N", 0.3333, 1.0, 0.233], ["N", 0.1667, 0.1667, 0.233], ["N", 0.3333, 0.5, 0.233], ["N", 0.5, 0.8333, 0.233], ["N", 0.5, 0.3333, 0.233], ["N", 0.6667, 0.6667, 0.233], ["N", 0.8333, 1.0, 0.233], ["N", 0.6667, 0.1667, 0.233], ["N", 0.8333, 0.5, 0.233], ["N", 0.0, 0.8333, 0.233], ["N", 1.0, 0.3333, 0.233], ["H", 0.3333, 1.0, 0.2546], ["H", 0.1667, 0.1667, 0.2546], ["H", 0.3333, 0.5, 0.2546], ["H", 0.5, 0.8333, 0.2546], ["H", 0.6667, 0.6667, 0.2546], ["H", 0.6667, 0.1667, 0.2546], ["H", 0.8333, 0.5, 0.2546], ["H", 0.0, 0.8333, 0.2546], ["H", 1.0, 0.3333, 0.2546], ["N", 0.3314, 0.9767, 0.7782], ["O", 0.133, 0.6497, 0.7037], ["Al", 0.2844, 0.7597, 0.6464], ["O", 0.0663, 0.136, 0.8591], ["Al", 0.9682, 0.8033, 0.9458], ["Al", 0.8838, 0.0473, 0.8493], ["Y", 0.9935, 0.046, 0.9048], ["O", 0.8427, 0.1988, 0.9604], ["O", 0.3837, 0.7745, 0.7378], ["O", 0.1753, 0.2966, 0.6324], ["Al", 0.3144, 0.5496, 0.7872], ["Al", 0.8422, 0.2863, 0.8361], ["N", 0.385, 0.8501, 0.677], ["Al", 0.3234, 0.5259, 0.9469], ["Y", 0.6032, 0.9196, 0.6623], ["O", 0.4429, 0.3213, 0.8719], ["Al", 0.958, 0.7584, 0.788], ["Y", 0.1472, 0.5229, 0.8777], ["O", 0.7797, 0.6833, 0.7992], ["Al", 0.8065, 0.4906, 0.9481], ["O", 0.7902, 0.3208, 0.7203], ["Y", 0.3135, 0.5012, 0.6556], ["Y", 0.156, 0.3644, 0.7276], ["N", 0.8092, 0.4961, 0.9102], ["Y", 0.612, 0.0304, 0.8747], ["Y", 0.6083, 0.128, 0.7875], ["O", 0.3574, 0.5472, 0.6989], ["N", 0.2739, 0.9689, 0.7143], ["O", 0.4546, 0.8313, 0.8511], ["Al", 0.7198, 0.6502, 0.7121], ["Al", 0.1733, 0.1393, 0.6426], ["O", 0.0072, 0.9797, 0.9571], ["O", 0.6952, 0.4998, 0.732], ["O", 0.238, 0.1419, 0.7522], ["O", 0.7249, 0.0998, 0.7572], ["O", 0.5078, 0.8949, 0.7963], ["O", 0.3593, 0.5112, 0.7537], ["Y", 0.4195, 0.2297, 0.9123], ["Al", 0.6503, 0.6588, 0.9464], ["O", 0.1587, 0.3894, 0.9613], ["O", 0.1593, 0.578, 0.6452], ["O", 0.9693, 0.1492, 0.7205], ["Al", 0.525, 0.7865, 0.8213], ["O", 0.6629, 0.3729, 0.6318], ["Al", 0.7707, 0.7312, 0.8345], ["O", 0.7744, 0.3359, 0.8076], ["O", 0.2491, 0.6678, 0.7904], ["O", 0.0115, 0.4213, 0.8405], ["O", 0.0843, 0.3762, 0.6833], ["O", 0.8072, 0.6587, 0.6277], ["O", 0.181, 0.731, 0.8772], ["O", 0.3614, 0.6928, 0.9616], ["O", 0.765, 0.6074, 0.8581], ["O", 0.9058, 0.907, 0.8376], ["O", 0.7493, 0.2839, 0.8658], ["Y", 0.9128, 0.8061, 0.6615], ["Y", 0.7402, 0.283, 0.666], ["Al", 0.2894, 0.8111, 0.7098], ["O", 0.2, 0.9758, 0.8627], ["Y", 0.9388, 0.1376, 0.6707], ["O", 0.6459, 0.8096, 0.9601], ["Y", 0.5831, 0.5382, 0.7757], ["O", 0.3474, 0.1575, 0.9626], ["Al", 0.8111, 0.6465, 0.8944], ["O", 0.9697, 0.352, 0.9104], ["O", 0.0188, 0.9059, 0.7664], ["O", 0.6398, 0.7663, 0.8438], ["O", 0.0891, 0.8504, 0.8144], ["O", 0.3187, 0.5228, 0.8556], ["Al", 0.6557, 0.521, 0.6447], ["O", 0.4925, 0.3917, 0.81], ["O", 0.1956, 0.8436, 0.6331], ["Al", 0.8046, 0.3392, 0.9], ["O", 0.6539, 0.1783, 0.9133], ["N", 0.9794, 0.8221, 0.9068], ["O", 0.6854, 0.6045, 0.6768], ["O", 0.8475, 0.2002, 0.6341], ["Al", 0.6299, 0.3192, 0.7223], ["Y", 0.3788, 0.0571, 0.6704], ["Y", 0.283, 0.3295, 0.8343], ["O", 0.6637, 0.6606, 0.9097], ["Y", 0.3142, 0.9071, 0.8327], ["O", 0.0411, 0.4378, 0.7487], ["N", 0.6627, 0.3264, 0.9613], ["O", 0.1362, 0.8479, 0.9608], ["Y", 0.0674, 0.9929, 0.7235], ["N", 0.7351, 0.0988, 0.6885], ["O", 0.1839, 0.3943, 0.8001], ["Al", 0.668, 0.1731, 0.9499], ["O", 0.9684, 0.4941, 0.9617], ["O", 0.6158, 0.6944, 0.7324], ["O", 0.5479, 0.2515, 0.6892], ["Y", 0.4935, 0.674, 0.8824], ["O", 0.1976, 0.1193, 0.813], ["O", 0.4794, 0.5192, 0.9593], ["Al", 0.9928, 0.3584, 0.9471], ["O", 0.4976, 0.5045, 0.6315], ["Al", 0.0623, 0.522, 0.6763], ["Al", 0.1616, 0.8647, 0.8921], ["Y", 0.0253, 0.479, 0.7933], ["O", 0.5455, 0.0018, 0.9629], ["O", 0.5275, 0.8572, 0.9093], ["O", 0.8961, 0.4969, 0.6754], ["Y", 0.936, 0.5485, 0.7286], ["O", 0.1295, 0.0892, 0.6779], ["O", 0.5082, 0.1073, 0.8385], ["O", 0.5304, 0.2208, 0.7504], ["O", 0.9652, 0.6207, 0.7722], ["Al", 0.4416, 0.6497, 0.7286], ["O", 0.0218, 0.9978, 0.6287], ["O", 0.4067, 0.7159, 0.6293], ["Y", 0.6057, 0.354, 0.8428], ["O", 0.9046, 0.7703, 0.7095], ["N", 0.8085, 0.6558, 0.9609], ["O", 0.8073, 0.0237, 0.883], ["Al", 0.3596, 0.0823, 0.7448], ["O", 0.7942, 0.9043, 0.662], ["O", 0.3119, 0.5424, 0.9116], ["O", 0.2938, 0.9908, 0.9158], ["O", 0.792, 0.1103, 0.8308], ["O", 0.4855, 0.6419, 0.7993], ["O", 0.3298, 0.1552, 0.6319], ["Al", 0.512, 0.844, 0.9454], ["Al", 0.092, 0.9929, 0.8382], ["Al", 0.2065, 0.0276, 0.9443], ["O", 0.2003, 0.1606, 0.9206], ["Al", 0.8011, 0.1578, 0.7249], ["O", 0.5314, 0.0379, 0.6341], ["Al", 0.3612, 0.8285, 0.7728], ["Al", 0.1839, 0.0203, 0.7833]]}, "structure_after_r2scan": {"lattice_angstrom": [[9.567, 5.524, 0.0], [-9.567, 5.524, 0.0], [0.0, 0.0, 47.328]], "sites_fractional": [["Ga", 0.0162, 0.508, 0.5959], ["Ga", 0.1717, 0.841, 0.5931], ["Ga", 0.0016, 0.9995, 0.5907], ["Ga", 0.1681, 0.3263, 0.5923], ["Ga", 0.3443, 0.6723, 0.5905], ["Ga", 0.3413, 0.168, 0.593], ["Ga", 0.4985, 0.4997, 0.5919], ["Ga", 0.6784, 0.8393, 0.5926], ["Ga", 0.5084, 0.0101, 0.5958], ["Ga", 0.6698, 0.3385, 0.5933], ["Ga", 0.8358, 0.6643, 0.5904], ["Ga", 0.8378, 0.1768, 0.5953], ["N", 0.1746, 0.6729, 0.5796], ["N", 0.3411, 0.0024, 0.5794], ["N", 0.1718, 0.1646, 0.5781], ["N", 0.3324, 0.4987, 0.579], ["N", 0.5131, 0.843, 0.5803], ["N", 0.5028, 0.3362, 0.5786], ["N", 0.6679, 0.6699, 0.579], ["N", 0.8374, 0.0078, 0.5798], ["N", 0.6716, 0.173, 0.5799], ["N", 0.8448, 0.5001, 0.58], ["N", 0.0021, 0.8325, 0.5786], ["N", 0.0077, 0.3395, 0.5805], ["Ga", 0.1663, 0.667, 0.5384], ["Ga", 0.3348, 0.0005, 0.5384], ["Ga", 0.1683, 0.1669, 0.5376], ["Ga", 0.3328, 0.4991, 0.5378], ["Ga", 0.5021, 0.8362, 0.5383], ["Ga", 0.5001, 0.333, 0.5379], ["Ga", 0.6663, 0.6669, 0.5376], ["Ga", 0.8339, 0.0021, 0.5381], ["Ga", 0.667, 0.1672, 0.5388], ["Ga", 0.8351, 0.4987, 0.5385], ["Ga", 0.0009, 0.8332, 0.5376], ["Ga", 0.0008, 0.3346, 0.5389], ["N", 0.0, 0.5, 0.5244], ["N", 0.1667, 0.8333, 0.5244], ["N", 0.0, 0.0, 0.5244], ["N", 0.1667, 0.3333, 0.5244], ["N", 0.3333, 0.6667, 0.5244], ["N", 0.3333, 0.1667, 0.5244], ["N", 0.5, 0.5, 0.5244], ["N", 0.6667, 0.8333, 0.5244], ["N", 0.5, 0.0, 0.5244], ["N", 0.6667, 0.3333, 0.5244], ["N", 0.8333, 0.6667, 0.5244], ["N", 0.8333, 0.1667, 0.5244], ["Ga", 0.0, 0.5, 0.4831], ["Ga", 0.1667, 0.8333, 0.4831], ["Ga", 0.0, 0.0, 0.4831], ["Ga", 0.1667, 0.3333, 0.4831], ["Ga", 0.3333, 0.6667, 0.4831], ["Ga", 0.3333, 0.1667, 0.4831], ["Ga", 0.5, 0.5, 0.4831], ["Ga", 0.6667, 0.8333, 0.4831], ["Ga", 0.5, 0.0, 0.4831], ["Ga", 0.6667, 0.3333, 0.4831], ["Ga", 0.8333, 0.6667, 0.4831], ["Ga", 0.8333, 0.1667, 0.4831], ["N", 0.1667, 0.6667, 0.4696], ["N", 0.3333, 1.0, 0.4696], ["N", 0.1667, 0.1667, 0.4696], ["N", 0.3333, 0.5, 0.4696], ["N", 0.5, 0.8333, 0.4696], ["N", 0.5, 0.3333, 0.4696], ["N", 0.6667, 0.6667, 0.4696], ["N", 0.8333, 1.0, 0.4696], ["N", 0.6667, 0.1667, 0.4696], ["N", 0.8333, 0.5, 0.4696], ["N", 0.0, 0.8333, 0.4696], ["N", 1.0, 0.3333, 0.4696], ["Ga", 0.1667, 0.6667, 0.4282], ["Ga", 0.3333, 1.0, 0.4282], ["Ga", 0.1667, 0.1667, 0.4282], ["Ga", 0.3333, 0.5, 0.4282], ["Ga", 0.5, 0.8333, 0.4282], ["Ga", 0.5, 0.3333, 0.4282], ["Ga", 0.6667, 0.6667, 0.4282], ["Ga", 0.8333, 1.0, 0.4282], ["Ga", 0.6667, 0.1667, 0.4282], ["Ga", 0.8333, 0.5, 0.4282], ["Ga", 0.0, 0.8333, 0.4282], ["Ga", 1.0, 0.3333, 0.4282], ["N", 0.0, 0.5, 0.4147], ["N", 0.1667, 0.8333, 0.4147], ["N", 0.0, 0.0, 0.4147], ["N", 0.1667, 0.3333, 0.4147], ["N", 0.3333, 0.6667, 0.4147], ["N", 0.3333, 0.1667, 0.4147], ["N", 0.5, 0.5, 0.4147], ["N", 0.6667, 0.8333, 0.4147], ["N", 0.5, 0.0, 0.4147], ["N", 0.6667, 0.3333, 0.4147], ["N", 0.8333, 0.6667, 0.4147], ["N", 0.8333, 0.1667, 0.4147], ["Ga", 0.0, 0.5, 0.3733], ["Ga", 0.1667, 0.8333, 0.3733], ["Ga", 0.0, 0.0, 0.3733], ["Ga", 0.1667, 0.3333, 0.3733], ["Ga", 0.3333, 0.6667, 0.3733], ["Ga", 0.3333, 0.1667, 0.3733], ["Ga", 0.5, 0.5, 0.3733], ["Ga", 0.6667, 0.8333, 0.3733], ["Ga", 0.5, 0.0, 0.3733], ["Ga", 0.6667, 0.3333, 0.3733], ["Ga", 0.8333, 0.6667, 0.3733], ["Ga", 0.8333, 0.1667, 0.3733], ["N", 0.1667, 0.6667, 0.3598], ["N", 0.3333, 1.0, 0.3598], ["N", 0.1667, 0.1667, 0.3598], ["N", 0.3333, 0.5, 0.3598], ["N", 0.5, 0.8333, 0.3598], ["N", 0.5, 0.3333, 0.3598], ["N", 0.6667, 0.6667, 0.3598], ["N", 0.8333, 1.0, 0.3598], ["N", 0.6667, 0.1667, 0.3598], ["N", 0.8333, 0.5, 0.3598], ["N", 0.0, 0.8333, 0.3598], ["N", 1.0, 0.3333, 0.3598], ["H", 0.3333, 1.0, 0.3382], ["H", 0.1667, 0.1667, 0.3382], ["H", 0.3333, 0.5, 0.3382], ["H", 0.5, 0.8333, 0.3382], ["H", 0.6667, 0.6667, 0.3382], ["H", 0.6667, 0.1667, 0.3382], ["H", 0.8333, 0.5, 0.3382], ["H", 0.0, 0.8333, 0.3382], ["H", 1.0, 0.3333, 0.3382], ["Ga", 0.9914, 0.4986, 0.0007], ["Ga", 0.1589, 0.8323, 0.0001], ["Ga", 0.9922, 0.9935, 0.9964], ["Ga", 0.1603, 0.3329, 0.0003], ["Ga", 0.3307, 0.6688, 0.0006], ["Ga", 0.3349, 0.1635, 0.999], ["Ga", 0.4922, 0.496, 0.0001], ["Ga", 0.6614, 0.8288, 0.9995], ["Ga", 0.4973, 0.9967, 0.0013], ["Ga", 0.6591, 0.3288, 0.9997], ["Ga", 0.824, 0.6604, 0.001], ["Ga", 0.8289, 0.1655, 0.0006], ["N", 0.1617, 0.6656, 0.0126], ["N", 0.3292, 0.9937, 0.0139], ["N", 0.1616, 0.1633, 0.0107], ["N", 0.3271, 0.4987, 0.0134], ["N", 0.4976, 0.8306, 0.0143], ["N", 0.4937, 0.3324, 0.0138], ["N", 0.6583, 0.6627, 0.0139], ["N", 0.8294, 0.9973, 0.012], ["N", 0.6626, 0.1626, 0.0146], ["N", 0.8272, 0.4971, 0.0148], ["N", 0.9922, 0.831, 0.0137], ["N", 0.9952, 0.3322, 0.0139], ["Ga", 0.166, 0.6669, 0.0545], ["Ga", 0.333, 0.9991, 0.0549], ["Ga", 0.1658, 0.1655, 0.0535], ["Ga", 0.3329, 0.4999, 0.0548], ["Ga", 0.5003, 0.8333, 0.0551], ["Ga", 0.4995, 0.3334, 0.0547], ["Ga", 0.6656, 0.6661, 0.0549], ["Ga", 0.8333, 0.9994, 0.054], ["Ga", 0.6664, 0.1666, 0.0551], ["Ga", 0.8323, 0.4996, 0.0552], ["Ga", 0.9988, 0.8334, 0.0546], ["Ga", 0.9993, 0.3333, 0.055], ["N", 0.0, 0.5, 0.0684], ["N", 0.1667, 0.8333, 0.0684], ["N", 0.0, 0.0, 0.0684], ["N", 0.1667, 0.3333, 0.0684], ["N", 0.3333, 0.6667, 0.0684], ["N", 0.3333, 0.1667, 0.0684], ["N", 0.5, 0.5, 0.0684], ["N", 0.6667, 0.8333, 0.0684], ["N", 0.5, 0.0, 0.0684], ["N", 0.6667, 0.3333, 0.0684], ["N", 0.8333, 0.6667, 0.0684], ["N", 0.8333, 0.1667, 0.0684], ["Ga", 0.0, 0.5, 0.1098], ["Ga", 0.1667, 0.8333, 0.1098], ["Ga", 0.0, 0.0, 0.1098], ["Ga", 0.1667, 0.3333, 0.1098], ["Ga", 0.3333, 0.6667, 0.1098], ["Ga", 0.3333, 0.1667, 0.1098], ["Ga", 0.5, 0.5, 0.1098], ["Ga", 0.6667, 0.8333, 0.1098], ["Ga", 0.5, 0.0, 0.1098], ["Ga", 0.6667, 0.3333, 0.1098], ["Ga", 0.8333, 0.6667, 0.1098], ["Ga", 0.8333, 0.1667, 0.1098], ["N", 0.1667, 0.6667, 0.1233], ["N", 0.3333, 1.0, 0.1233], ["N", 0.1667, 0.1667, 0.1233], ["N", 0.3333, 0.5, 0.1233], ["N", 0.5, 0.8333, 0.1233], ["N", 0.5, 0.3333, 0.1233], ["N", 0.6667, 0.6667, 0.1233], ["N", 0.8333, 1.0, 0.1233], ["N", 0.6667, 0.1667, 0.1233], ["N", 0.8333, 0.5, 0.1233], ["N", 0.0, 0.8333, 0.1233], ["N", 1.0, 0.3333, 0.1233], ["Ga", 0.1667, 0.6667, 0.1646], ["Ga", 0.3333, 1.0, 0.1646], ["Ga", 0.1667, 0.1667, 0.1646], ["Ga", 0.3333, 0.5, 0.1646], ["Ga", 0.5, 0.8333, 0.1646], ["Ga", 0.5, 0.3333, 0.1646], ["Ga", 0.6667, 0.6667, 0.1646], ["Ga", 0.8333, 1.0, 0.1646], ["Ga", 0.6667, 0.1667, 0.1646], ["Ga", 0.8333, 0.5, 0.1646], ["Ga", 0.0, 0.8333, 0.1646], ["Ga", 1.0, 0.3333, 0.1646], ["N", 0.0, 0.5, 0.1782], ["N", 0.1667, 0.8333, 0.1782], ["N", 0.0, 0.0, 0.1782], ["N", 0.1667, 0.3333, 0.1782], ["N", 0.3333, 0.6667, 0.1782], ["N", 0.3333, 0.1667, 0.1782], ["N", 0.5, 0.5, 0.1782], ["N", 0.6667, 0.8333, 0.1782], ["N", 0.5, 0.0, 0.1782], ["N", 0.6667, 0.3333, 0.1782], ["N", 0.8333, 0.6667, 0.1782], ["N", 0.8333, 0.1667, 0.1782], ["Ga", 0.0, 0.5, 0.2195], ["Ga", 0.1667, 0.8333, 0.2195], ["Ga", 0.0, 0.0, 0.2195], ["Ga", 0.1667, 0.3333, 0.2195], ["Ga", 0.3333, 0.6667, 0.2195], ["Ga", 0.3333, 0.1667, 0.2195], ["Ga", 0.5, 0.5, 0.2195], ["Ga", 0.6667, 0.8333, 0.2195], ["Ga", 0.5, 0.0, 0.2195], ["Ga", 0.6667, 0.3333, 0.2195], ["Ga", 0.8333, 0.6667, 0.2195], ["Ga", 0.8333, 0.1667, 0.2195], ["N", 0.1667, 0.6667, 0.233], ["N", 0.3333, 1.0, 0.233], ["N", 0.1667, 0.1667, 0.233], ["N", 0.3333, 0.5, 0.233], ["N", 0.5, 0.8333, 0.233], ["N", 0.5, 0.3333, 0.233], ["N", 0.6667, 0.6667, 0.233], ["N", 0.8333, 1.0, 0.233], ["N", 0.6667, 0.1667, 0.233], ["N", 0.8333, 0.5, 0.233], ["N", 0.0, 0.8333, 0.233], ["N", 1.0, 0.3333, 0.233], ["H", 0.3333, 1.0, 0.2546], ["H", 0.1667, 0.1667, 0.2546], ["H", 0.3333, 0.5, 0.2546], ["H", 0.5, 0.8333, 0.2546], ["H", 0.6667, 0.6667, 0.2546], ["H", 0.6667, 0.1667, 0.2546], ["H", 0.8333, 0.5, 0.2546], ["H", 0.0, 0.8333, 0.2546], ["H", 1.0, 0.3333, 0.2546], ["N", 0.3157, 0.9471, 0.7772], ["O", 0.1046, 0.6174, 0.6999], ["Al", 0.2435, 0.7331, 0.6445], ["O", 0.0637, 0.1086, 0.8604], ["Al", 0.9611, 0.797, 0.9459], ["Al", 0.8804, 0.0207, 0.8514], ["Y", 0.9956, 0.0313, 0.907], ["O", 0.8388, 0.1899, 0.9607], ["O", 0.3606, 0.7439, 0.7358], ["O", 0.1741, 0.2923, 0.6312], ["Al", 0.3024, 0.5218, 0.7862], ["Al", 0.8343, 0.2561, 0.8356], ["N", 0.3495, 0.8184, 0.6748], ["Al", 0.3196, 0.5147, 0.9467], ["Y", 0.5689, 0.8893, 0.6604], ["O", 0.4416, 0.293, 0.87], ["Al", 0.9449, 0.7269, 0.7871], ["Y", 0.1396, 0.4917, 0.8771], ["O", 0.7681, 0.6553, 0.7991], ["Al", 0.8021, 0.4796, 0.9475], ["O", 0.7643, 0.2811, 0.7209], ["Y", 0.3054, 0.4891, 0.6548], ["Y", 0.1445, 0.3421, 0.7245], ["N", 0.7959, 0.4758, 0.9097], ["Y", 0.6095, 0.0079, 0.8738], ["Y", 0.5981, 0.101, 0.7849], ["O", 0.3462, 0.5238, 0.6979], ["N", 0.2479, 0.9377, 0.7142], ["O", 0.4455, 0.8109, 0.8502], ["Al", 0.7046, 0.6289, 0.711], ["Al", 0.1685, 0.1354, 0.6424], ["O", 0.9724, 0.9592, 0.9574], ["O", 0.6845, 0.4768, 0.7299], ["O", 0.2188, 0.1121, 0.7528], ["O", 0.7037, 0.0557, 0.7546], ["O", 0.4913, 0.8676, 0.7952], ["O", 0.3424, 0.4827, 0.7524], ["Y", 0.4326, 0.2099, 0.9095], ["Al", 0.6465, 0.6483, 0.9459], ["O", 0.1541, 0.3787, 0.9612], ["O", 0.0952, 0.5543, 0.6371], ["O", 0.9555, 0.1313, 0.7173], ["Al", 0.5128, 0.7614, 0.8204], ["O", 0.646, 0.3557, 0.6311], ["Al", 0.7612, 0.7076, 0.8341], ["O", 0.7702, 0.303, 0.806], ["O", 0.2357, 0.6386, 0.7889], ["O", 0.0029, 0.3918, 0.8399], ["O", 0.0761, 0.3639, 0.6791], ["O", 0.8029, 0.6382, 0.628], ["O", 0.1605, 0.6886, 0.8806], ["O", 0.3556, 0.682, 0.9611], ["O", 0.7578, 0.5862, 0.8579], ["O", 0.8989, 0.8801, 0.8387], ["O", 0.7428, 0.2619, 0.865], ["Y", 0.8792, 0.8001, 0.6581], ["Y", 0.7018, 0.2425, 0.6635], ["Al", 0.2607, 0.7787, 0.7083], ["O", 0.196, 0.9411, 0.8616], ["Y", 0.9252, 0.1281, 0.6668], ["O", 0.6388, 0.7973, 0.9601], ["Y", 0.5732, 0.5163, 0.7746], ["O", 0.3598, 0.134, 0.9627], ["Al", 0.806, 0.6299, 0.894], ["O", 0.961, 0.3344, 0.9103], ["O", 0.0006, 0.8723, 0.7651], ["O", 0.6298, 0.7434, 0.8426], ["O", 0.0781, 0.8247, 0.8127], ["O", 0.3162, 0.4966, 0.8552], ["Al", 0.6446, 0.5045, 0.6441], ["O", 0.4854, 0.3698, 0.8086], ["O", 0.1796, 0.8393, 0.6319], ["Al", 0.7973, 0.3227, 0.899], ["O", 0.644, 0.1626, 0.9128], ["N", 0.9778, 0.8059, 0.907], ["O", 0.6664, 0.5903, 0.6755], ["O", 0.8488, 0.2112, 0.6329], ["Al", 0.61, 0.2908, 0.7215], ["Y", 0.3431, 0.0271, 0.6709], ["Y", 0.2784, 0.3037, 0.8331], ["O", 0.6586, 0.6455, 0.9093], ["Y", 0.3164, 0.895, 0.8292], ["O", 0.0284, 0.4073, 0.7474], ["N", 0.6614, 0.3156, 0.9612], ["O", 0.1299, 0.843, 0.9613], ["Y", 0.0498, 0.9727, 0.7232], ["N", 0.7201, 0.0638, 0.6857], ["O", 0.1757, 0.3679, 0.8], ["Al", 0.6637, 0.1613, 0.9495], ["O", 0.9654, 0.4849, 0.9614], ["O", 0.5993, 0.6685, 0.732], ["O", 0.5211, 0.22, 0.6893], ["Y", 0.4858, 0.6539, 0.8815], ["O", 0.1884, 0.0896, 0.8132], ["O", 0.4758, 0.5114, 0.9599], ["Al", 0.988, 0.3481, 0.9468], ["O", 0.4903, 0.4976, 0.6308], ["Al", 0.0256, 0.49, 0.6721], ["Al", 0.1574, 0.8355, 0.8919], ["Y", 0.0146, 0.4486, 0.7928], ["O", 0.5422, 0.9903, 0.9627], ["O", 0.5215, 0.8384, 0.9086], ["O", 0.8573, 0.4514, 0.6765], ["Y", 0.917, 0.5056, 0.7281], ["O", 0.1235, 0.081, 0.6775], ["O", 0.5095, 0.0909, 0.8352], ["O", 0.5112, 0.1941, 0.75], ["O", 0.9489, 0.587, 0.7714], ["Al", 0.4255, 0.6235, 0.728], ["O", 0.0118, 1.0, 0.629], ["O", 0.3662, 0.6869, 0.6292], ["Y", 0.6036, 0.3316, 0.8401], ["O", 0.8783, 0.7706, 0.705], ["N", 0.8035, 0.6437, 0.9608], ["O", 0.8055, 0.0018, 0.885], ["Al", 0.3396, 0.0534, 0.7445], ["O", 0.7425, 0.8729, 0.6419], ["O", 0.308, 0.5216, 0.9113], ["O", 0.3051, 0.9603, 0.9138], ["O", 0.785, 0.0799, 0.8329], ["O", 0.4739, 0.6176, 0.798], ["O", 0.3223, 0.1465, 0.6317], ["Al", 0.5066, 0.8324, 0.9446], ["Al", 0.085, 0.964, 0.8388], ["Al", 0.2314, 0.0048, 0.9421], ["O", 0.209, 0.1285, 0.9206], ["Al", 0.7814, 0.1231, 0.7228], ["O", 0.5275, 0.0312, 0.6345], ["Al", 0.3452, 0.7996, 0.7713], ["Al", 0.1644, 0.986, 0.7832]]}, "definitions": "The barrier for holes is the channel's valence edge less the insulator's, and that for electrons is the insulator's conduction edge less the channel's. By our own rule, the glass's valence edge passes over one filled level for every 20 anions, which in oxides usually puts it 0.2 to 0.7 eV under the highest, and with nitrogen can put it further. Its conduction edge passes over up to as many empty levels that are spread over fewer than ten atoms.", "run_times": ["r²SCAN and HSE06 on the channel's crystal (4 atoms): 11 s on 16 vCPUs (Intel Xeon).", "melt, quench and vibrations of the glass with PET-MAD, 6 runs (114 atoms): 3,074 to 3,183 s each on 4 vCPUs (AMD EPYC).", "r²SCAN relaxation of the glass in the DFT code, 6 runs (114 atoms): 112 to 227 s each on 16 vCPUs (AMD EPYC).", "levels of the glass in the DFT code, once with HSE06 and twice with dielectric-dependent PBE0, 6 runs (114 atoms): 201 to 405 s each on 16 vCPUs (AMD EPYC, Intel Xeon).", "melt and quench of the insulator on the channel with PET-MAD, 10 runs (298 atoms): 1,437 to 3,565 s each on 16 vCPUs (AMD EPYC).", "r²SCAN relaxation of the stack in the DFT code, 10 runs (388 atoms): 409 to 1,476 s each on 16 vCPUs (AMD EPYC, Intel Xeon)."]}